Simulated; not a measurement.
{"formula": "Sc4RhCu2Ag", "space_group": "R-3m", "property": "Bader charges", "method": {"name": "r²SCAN, with Bader's analysis of the density", "program": "our DFT code", "known_error": "In our tests on over 100 crystals, our DFT code's and VASP's mean charges of an element differed by 0.01 e in the median, and by about 0.3 e at most, in perchlorates, where our DFT code's match a calculation with all the electrons."}, "notes": ["A Bader charge is not an oxidation state: in a salt it's usually smaller, and in an alloy it also counts how the atoms share the space.", "Our own script averages the atoms' charges, and gives any maximum of the density on a bond between two like atoms of a non-metal or metalloid to those atoms.", "Electrons between the atoms, as in an electride, count as an atom's unless the density has a maximum there."], "values": {"mean_charges_e": {"Sc": 1.53, "Rh": -2.14, "Cu": -1.23, "Ag": -1.52}, "mean_basin_volumes_Å3": {"Sc": 11.3, "Rh": 27.2, "Cu": 21.2, "Ag": 26.1}}, "structure": {"cell": {"a": 4.637, "c": 22.724}, "sites": [["Sc", "6c", 0, 0, 0.1201], ["Sc", "6c", 0, 0, 0.3711], ["Rh", "3a", 0, 0, 0], ["Cu", "6c", 0, 0, 0.2491], ["Ag", "3b", 0, 0, 0.5]], "relaxed_in": "r²SCAN", "starting_structure": "a calculated one from the Alexandria database"}, "ground_state": {"method": "r²SCAN", "program": "our DFT code", "energy_above_hull_meV_per_atom": 14, "magnetic_order": "none"}, "run_times": {"this_property": ["Our DFT code, r²SCAN single point with Bader charges (8 atoms, 784 k-points): 27 s on 4 vCPUs (AMD EPYC)."]}}